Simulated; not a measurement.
{"formula": "La6AgGa2", "space_group": "Immm", "property": "orbital make-up of the electronic states", "method": {"name": "r²SCAN, with Löwdin's projections of the states", "program": "our DFT code", "known_error": "In our tests on 61 crystals, our DFT code and VASP agreed within 0.05 eV on a centre and 1 point on a share nine times in ten, but another choice of orbitals often changes a share by 10 to 60% of itself, and typically moves a centre by 0.1 eV, or by 0.3 for an early metal's d and 0.7 for a metal's p."}, "notes": ["Our DFT code projects the states on free atoms' orbitals, made orthogonal by Löwdin's method, and our own script averages over energy, so counts and shares are approximate.", "A shell's centre is the mean energy of the middle 80% of its filled states, over all its element's atoms, and its marks are the means around their 10% and 90% points. Its count includes its share of the bonds, so a formally empty shell has one too.", "Energies are from the Fermi level, and states are counted down to −12 eV, or −17 for La 5d, Ga 4s and Ga 4p. A shell may have gaps between its marks, so its centre is a mean and needn't be a level. Weight in a distant band can pull a mark far out, and the centre too.", "Densities of states are of both spins, and are converged to about 5%, except beside narrow peaks and in dips. Those at the Fermi level are averaged over about 0.1 eV, so beside a steep edge they take in its tail.", "The rest of the states lies in shells that aren't named, such as most elements' outer s, or in no orbital, as between the atoms. Most metals' empty p shells aren't projected on, so their neighbours' counts and shares take in part of that weight.", "The d shell of La is wide enough to take in part of the neighbours' states, so its weight in the filled states and at the Fermi level can be too high.", "The f shell of La is empty in the free atom, so its count is mixed in from other states, and its weight in the filled states and at the Fermi level depends much on the projection."], "caution": "The crystal's structure or ground state is in some doubt; see the notes after the results.", "structure": {"cell": {"a": 10.215, "b": 10.331, "c": 10.789}, "sites": [["La", "8l", 0, 0.2971, 0.3296], ["La", "8m", 0.1936, 0, 0.2562], ["La", "8n", 0.1685, 0.2668, 0], ["Ag", "2a", 0, 0, 0], ["Ag", "2c", 0.5, 0.5, 0], ["Ga", "4e", 0.354, 0, 0], ["Ga", "4j", 0.5, 0, 0.3812]], "relaxed_in": "r²SCAN", "starting_structure": "a calculated one from the Alexandria database"}, "values": {"filled_shells": {"La 5d": {"electrons_per_atom": 2.2, "centre_eV": -1.13, "lower_mark_eV": -3.8, "upper_mark_eV": -0.2}, "La 4f": {"electrons_per_atom": 0.1, "centre_eV": -0.79, "lower_mark_eV": -3.3, "upper_mark_eV": -0.1}, "Ag 4d": {"electrons_per_atom": 9.7, "centre_eV": -4.88, "lower_mark_eV": -5.0, "upper_mark_eV": -4.7}, "Ga 4s": {"electrons_per_atom": 1.1, "centre_eV": -5.83, "lower_mark_eV": -6.9, "upper_mark_eV": -3.8}, "Ga 4p": {"electrons_per_atom": 2.1, "centre_eV": -1.3, "lower_mark_eV": -3.4, "upper_mark_eV": -0.3}}, "states_at_the_fermi_level_per_eV_per_atom": 0.91, "mean_states_per_eV_per_atom_in_ranges_from_the_fermi_level": {"−1.5 to 0 eV": 1.06, "−0.3 to 0 eV": 1.01, "0 to 0.3 eV": 1.12, "0 to 1.5 eV": 1.41}, "shares_at_the_fermi_level_percent": {"La 5d": 68, "Ga 4p": 11, "La 4f": 7, "Ag 4d": 1, "the rest": 12}, "states_at_the_fermi_level_per_eV_per_atom_of_its_element": {"La 5d": 0.93, "La 4f": 0.092, "Ag 4d": 0.077, "Ga 4s": 0.02, "Ga 4p": 0.46}}, "ground_state": {"method": "r²SCAN", "program": "our DFT code", "energy_above_hull_meV_per_atom": 49, "magnetic_order": "ferromagnetic", "kind_of_order_is_decided_in_this_method": false}, "notes_on_the_results": {"notes": ["Within 1.5 eV of the Fermi level the density of states, per eV and atom and averaged over about 0.1 eV, is highest (2.16) at the upper end of that range. Within 1.5 eV of the Fermi level it is lowest (0.70) at the lower end of that range.", "The remaining notes are on the crystal's structure and ground state.", "The magnetic order is undecided, since the lowest states are too close to rank with confidence. DFT often gives a metal weak moments that the real one lacks, so this one's may not be real."]}, "run_times": {"this_property": ["Our DFT code, r²SCAN single point with density of states (18 atoms, 5×5×5 k-mesh, 9×9×9 k-mesh for the density of states, spin-polarised): 5.5 min on 16 vCPUs (Intel Xeon)."]}}